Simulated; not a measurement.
{"step": "Si• + H₂S → Si–SH + H", "site": "a dangling bond on Si, backed by three Si (a centre of the Pb family)", "place": "0.9 Å into the Si from interface 1, Si(110) under SiO₂", "stack": "SiO₂ on Si(110)", "series": ["a molecule that passivates one dangling bond and frees an H atom (at H121, a dangling bond on Si, backed by three Si (a centre of the Pb family)) in a stack of SiO₂ on Si(110), by the molecule", "the step X• + H₂S → X–SH + H (X is the site's own atom), at the dangling bonds in a stack of SiO₂ on Si(110)", "X• + H₂S → X–SH + H (X is the site's own atom), at the dangling bond that H121 leaves in a stack of SiO₂ on Si(110), and in stacks of the same bonding, by the channel's share of Ge"], "model": "The clean cell has 231 atoms and is 10.9 × 11.5 Å in the plane. It repeats 19 Å of Si and 12 Å of amorphous SiO₂, with no vacuum. In the plane the Si has r²SCAN's lattice constant (a = 5.444 Å). The film is one small, fully bonded network of about 2.3 g/cm³, which stands in for the glass. The channel's atoms with one, two and three bonds to O number 10, 1 and 0 at interface 1, and 10, 0 and 0 at interface 2. The cell is one of 48 networks that were annealed by switching bonds under a model of springs, with six H atoms on chosen sorts of site. The learned potential PET-MAD relaxed the lowest, and r²SCAN chose among eight for a low energy, a clean gap, a small field in the channel and a usual density. The cell was aged until 47 anneals and pushes with PET-MAD proposed nothing that r²SCAN put 0.01 eV lower. r²SCAN then relaxed its atoms and its period. A real interface has many local structures, and this is only one.", "method": "Plane-wave PAW DFT in our DFT code, with waves that fade out about a cutoff of 510 eV and end at 561, the one k-point (¼, ¼, ¼) and 0.01 eV of Gaussian smearing. A model of springs sketched routes for this step, with its possible partners and the sides from which they meet. PET-MAD and another learned potential followed those, and proposed 8 routes. The meta-GGA r²SCAN took a single point at each one's top, and relaxed the ends of each, with all atoms free in a fixed lattice. It ran a climbing-image nudged elastic band of five inner images on 3 of them, and the one with about the lowest top is given, with a preference for the named bonds and for low ends. The screened hybrid HSE06 then relaxed that route's ends and band again. The values in the double range-separated hybrid HISS and the long-range corrected hybrid LC-ωPBE are single points on HSE06's structures. The values in r²SCAN+rVV10 and the GGA RPBE are single points on r²SCAN's structures. The periodic images of each stage's fitted dipole are removed by this study's own model of layered dielectrics. Every functional's start, top and end were solved with a search for lower electronic states. This is one step at one site of one model, and another mechanism can be lower. The energies have no vibrations, tunnelling or temperature.", "known_errors": "Against 10 measured activation energies of H₂'s reaction with dangling bonds and of the H's loss, with zero-point terms, HSE06 was 0.35 eV off on average (16% of their size). That missed our marks, but beat predicting no change between like cases. The others' mean misses were: HISS 0.36 eV (17%), r²SCAN 0.39 eV (18%). At the Si and Ge of a channel, its barriers counted from H₂ in the gas were on average 0.33 eV too low (21%), and its energies to free an H atom 0.48 eV too high (18%). Some of the measured barriers count from H₂ dissolved in the oxide, which could move that first error by 0.1 eV (6%) either way. Those are all in Si, SiGe, SiC or SiO₂, and no other material's, passivant's or step's energy was checked. In 162 cases drawn at random, a wider search from another seed found a top over 0.1 eV lower in r²SCAN for 11, by up to 1.05 eV (65% of its barrier). In 124 cases, VASP's r²SCAN barrier on the same structures differed by 0.01 eV on average (0.9%). A site alone was relaxed once from the clean stack's structure, with no search for lower forms. ", "notes": ["In HSE06 and r²SCAN the step between the relaxed ends differs from its name, as Si110–S232 is bonded at both ends.", "In HSE06 and r²SCAN the H that is given off ends bonded to Si109, and not as a free atom.", "In r²SCAN another route's end, with the products placed otherwise, lies 0.17 eV under this one's, so the barrier from there is that much higher.", "In HSE06, HISS, LC-ωPBE, r²SCAN, r²SCAN+rVV10 and RPBE the start has an electron in the stack's own bands, or on atoms further from the site. Its energy then may depend on this thin cell, so no barrier or reaction energy uses it."], "conventions": "The reaction energy is the end's less the start's. Each is this route's own local minimum, with the reactants or the products side by side, and their lowest form can lie well under it. Atoms keep their numbers in the clean stack, but for added ones and the site's own H, which follow those, and z runs across the layers. Each near atom is given in one periodic image, so a bond may cross the cell's edge. An IAO charge is an atom's charge in our DFT code's intrinsic atomic orbitals.", "bonds_in_HSE06": {"broken": ["Si109–Si118", "S232–H234"], "formed": ["Si109–H234"]}, "reverse_barrier_eV": {"HSE06": 0.55, "HISS": 0.72, "LC-ωPBE": 0.89, "r²SCAN": 0.56, "r²SCAN+rVV10": 0.55, "RPBE": 0.42}, "eV over the neutral dangling bond alone and H₂S in the gas": {"top": {"HSE06": 1.24, "HISS": 1.34, "LC-ωPBE": 1.52, "r²SCAN": 0.95, "r²SCAN+rVV10": 0.61, "RPBE": 1.69}, "end": {"HSE06": 0.68, "HISS": 0.62, "LC-ωPBE": 0.63, "r²SCAN": 0.39, "r²SCAN+rVV10": 0.06, "RPBE": 1.27}}, "paths": {"HSE06": {"distance_along_it_angstrom": [0.0, 0.57, 1.27, 1.83, 2.69, 3.56, 4.47], "uncorrected_energy_eV": [0.0, 0.04, 0.17, 0.42, 0.15, -0.02, -0.14], "lengths_angstrom": {"Si109–Si118": [2.34, 2.33, 2.32, 2.37, 2.45, 2.59, 2.95], "Si109–H234": [2.93, 2.8, 2.67, 2.26, 1.56, 1.52, 1.5], "S232–H234": [1.37, 1.36, 1.35, 1.53, 2.36, 2.45, 2.36]}}, "r²SCAN": {"distance_along_it_angstrom": [0.0, 0.91, 1.72, 2.42, 3.02, 3.74, 4.42], "uncorrected_energy_eV": [0.0, 0.1, 0.33, 0.07, -0.07, -0.18, -0.23], "lengths_angstrom": {"Si109–Si118": [2.34, 2.33, 2.37, 2.45, 2.48, 2.65, 2.91], "Si109–H234": [2.94, 2.75, 2.26, 1.58, 1.54, 1.51, 1.5], "S232–H234": [1.37, 1.36, 1.51, 2.21, 2.47, 2.43, 2.38]}}}, "hydrogen's_vibrations_in_r²SCAN": {"moving_atoms_with_all_others_held": ["H234"], "harmonic_modes_per_cm": {"start": [654, 969, 2268], "top": [506, 689, 865], "end": [662, 895, 2089]}, "note": "The top's unstable mode needs atoms that are held here, so it isn't among these, and the top's zero-point term keeps a mode too many.", "zero_point_energy_to_add_eV": {"barrier": {"H": -0.114, "D": -0.08}, "reverse_barrier": {"H": -0.098, "D": -0.07}, "reaction_energy": {"H": -0.015, "D": -0.011}}}, "rates": {"about": "Estimates as (kT/h) exp(−barrier/kT), with any zero-point term above, and with no entropy or tunnelling. They are for atoms that already lie as at that end, so the supply of a reactant isn't in them. A barrier under 0.15 eV has none, nor has a path with no top between its ends, or an end that is held or that lies over a dip. The isotope ratio is from the harmonic partition functions of the modes above. An error of 0.1 eV is a factor of 18 at 125 °C, and of 6 at 400 °C.", "reverse at 125 °C": {"log10_per_second": {"HSE06": 7.2, "HISS": 5.0, "LC-ωPBE": 2.9, "r²SCAN": 7.1, "r²SCAN+rVV10": 7.2, "RPBE": 8.8}, "spread_in_decades": 5.9, "rate_over_that_with_D_for_every_moving_H": 2.0}, "reverse at 400 °C": {"log10_per_second": {"HSE06": 9.8, "HISS": 8.5, "LC-ωPBE": 7.2, "r²SCAN": 9.7, "r²SCAN+rVV10": 9.8, "RPBE": 10.7}, "spread_in_decades": 3.5, "rate_over_that_with_D_for_every_moving_H": 1.4}}, "electrons_in_HSE06": {"gap of Si, eV": 1.13, "start": {"iao_charges": {"S232": 0.14, "H233": 0.17, "H234": 0.16, "Si110": 0.06}, "hirshfeld_spins": {"Si79": 0.02, "Si81": 0.02, "Si83": 0.02, "Si90": 0.02}}, "top": {"iao_charges": {"S232": 0.07, "H233": 0.14, "H234": -0.01, "Si110": 0.07}, "hirshfeld_spins": {"S232": 0.18, "Si109": 0.12, "H234": 0.12, "Si100": 0.05}, "localised orbitals over the valence edge of Si": [{"eV": 1.2, "spin": "up", "filling": 1.0, "largest_shares": {"H234": 0.18, "S232": 0.15, "Si109": 0.08, "Si100": 0.05}}]}, "end": {"iao_charges": {"S232": -0.26, "H233": 0.13, "H234": -0.16, "Si110": 0.13}, "hirshfeld_spins": {"Si118": 0.4, "Si109": 0.1, "Si107": 0.06}}}, "ends_in_HSE06": {"start": [{"atom": "S232", "bonds_angstrom": {"H233": 1.345, "H234": 1.367, "Si110": 2.258}, "bond_angles_degrees": [95.1, 97.8, 103.6]}, {"atom": "H233", "bonds_angstrom": {"S232": 1.345}}, {"atom": "H234", "bonds_angstrom": {"S232": 1.367}}, {"atom": "Si110", "bonds_angstrom": {"S232": 2.258, "Si99": 2.336, "Si120": 2.338, "Si111": 2.342}, "bond_angles_degrees": [96.0, 101.5, 108.5, 115.1, 115.2, 117.2]}], "end": [{"atom": "S232", "bonds_angstrom": {"H233": 1.347, "Si110": 2.136}, "bond_angles_degrees": [91.5]}, {"atom": "H233", "bonds_angstrom": {"S232": 1.347}}, {"atom": "H234", "bonds_angstrom": {"Si109": 1.497}}, {"atom": "Si110", "bonds_angstrom": {"S232": 2.136, "Si111": 2.325, "Si120": 2.33, "Si99": 2.356}, "bond_angles_degrees": [99.3, 103.3, 110.7, 111.2, 115.6, 116.2]}]}, "near_atoms_in_HSE06_angstrom": {"start": {"H234": [0.47, -0.21, 0.81], "S232": [1.56, 0.61, 0.96], "H233": [2.3, -0.3, 1.63], "Si109": [-1.76, -1.4, -0.68], "O197": [-0.8, -1.55, 0.69], "Si110": [2.62, 0.48, -1.02], "O186": [-0.7, 2.66, 0.62], "Si100": [-0.39, -1.41, -2.61], "Si99": [1.02, 0.48, -2.72], "Si119": [-1.53, 2.53, -0.83], "Si112": [-2.94, 0.66, -0.78], "Si154": [0.05, -2.56, 1.66], "O227": [1.42, -2.92, 0.85], "O222": [0.25, -1.72, 3.02], "Si157": [0.19, 3.66, 1.55], "O223": [1.25, 0.47, 3.81], "O182": [0.66, 2.89, 2.89], "Si111": [3.8, -1.53, -0.78], "Si156": [0.27, -0.72, 4.3], "O226": [1.46, 4.14, 0.68], "Si118": [-3.19, -3.25, -0.74], "Si120": [3.83, 2.46, -0.79], "Si136": [1.53, 2.06, 3.94], "O170": [4.65, -1.52, 0.63], "O179": [4.66, 2.39, 0.64], "O229": [3.12, 2.29, 3.7], "O180": [4.78, 0.32, 4.09]}, "top, those over 0.1 Å from the start": {"H234": [0.0, 0.0, 0.0], "S232": [1.22, 0.46, 0.8], "H233": [1.55, -0.78, 1.18], "Si109": [-1.69, -1.37, -0.59], "O197": [-1.05, -1.9, 0.85], "Si110": [2.57, 0.49, -0.93], "Si154": [0.01, -2.69, 1.76], "O222": [0.23, -1.8, 3.09], "O182": [0.7, 2.8, 2.82]}, "end, those over 0.1 Å from the start": {"H234": [-0.36, 0.12, -0.14], "S232": [1.64, 0.36, 1.09], "H233": [2.84, 0.29, 1.69], "Si109": [-1.34, -0.96, -0.49], "O197": [-1.1, -2.03, 0.75], "Si110": [2.55, 0.46, -0.84], "O186": [-0.79, 2.59, 0.61], "Si112": [-3.05, 0.66, -0.8], "Si154": [0.02, -2.68, 1.72], "O222": [0.17, -1.77, 3.05], "Si157": [0.13, 3.55, 1.54], "O226": [1.35, 4.13, 0.66]}}, "other_routes_in_r²SCAN": ["Its top lies 0.05 eV over the given one's, and in it Si110–S232 doesn't change as named.", "Its top lies 0.07 eV over the given one's, and in it Si110–S232 doesn't change as named."], "run_times": ["r²SCAN relaxation in our DFT code (231 atoms): 48 s on 16 vCPUs (AMD EPYC).", "r²SCAN single point with a search for lower states in our DFT code, 5 runs (230 to 233 atoms): 91 to 404 s each on 16 vCPUs (AMD EPYC, AMD EPYC 9755, Intel Xeon).", "sketches of the reaction's routes from a model of springs: 6 s on 2 vCPUs (AMD EPYC).", "searches for saddles and their ends with a learned potential, and not DFT (233 atoms): 113 s on one shared H100.", "r²SCAN single point in our DFT code, 8 runs (233 atoms): 47 to 151 s each on 16 vCPUs (AMD EPYC, Intel Xeon).", "r²SCAN relaxation of a reaction's end in our DFT code, 17 runs (230 to 233 atoms): 91 to 1,003 s each on 16 vCPUs (AMD EPYC, AMD EPYC 9755, Intel Xeon).", "search of the reaction's routes with the learned potential PET-MAD (233 atoms): 672 s on 16 vCPUs (AMD EPYC).", "r²SCAN elastic band in our DFT code, 3 runs (233 atoms): 1,622 to 5,044 s each on 16 vCPUs (AMD EPYC, Intel Xeon).", "HSE06 relaxation in our DFT code (231 atoms): 241 s on 16 vCPUs (AMD EPYC).", "HSE06 single point with a search for lower states in our DFT code (231 atoms): 36 s on one H100.", "HSE06 relaxation of a reaction's end in our DFT code (233 atoms): 20 s on one H100.", "HSE06 relaxation of a reaction's end in our DFT code (233 atoms): 795 s on 16 vCPUs (AMD EPYC).", "HSE06 elastic band in our DFT code (233 atoms): 5,586 s on 32 vCPUs (AMD EPYC).", "HSE06 single point with a search for lower states in our DFT code, 3 runs (233 atoms): 606 to 739 s each on 32 vCPUs (AMD EPYC, Intel Xeon).", "HSE06 relaxation of a reaction's end in our DFT code (230 atoms): 21 s on one H200.", "HSE06 single point with a search for lower states in our DFT code (230 atoms): 27 s on one H200.", "HISS single point with a search for lower states in our DFT code, 3 runs (233 atoms): 460 to 1,156 s each on 32 vCPUs (AMD EPYC, Intel Xeon).", "HISS single point with a search for lower states in our DFT code (231 atoms): 59 s on one H100.", "HISS single point with a search for lower states in our DFT code (230 atoms): 49 s on one H200.", "RPBE single point with a search for lower states in our DFT code, 5 runs (230 to 233 atoms): 56 to 291 s each on 16 vCPUs (AMD EPYC, Intel Xeon, Intel Xeon Platinum 8488C).", "r²SCAN+rVV10 single point with a search for lower states in our DFT code, 5 runs (230 to 233 atoms): 77 to 349 s each on 16 vCPUs (AMD EPYC, Intel Xeon).", "LC-ωPBE single point with a search for lower states in our DFT code, 3 runs (233 atoms): 1,352 to 5,053 s each on 32 vCPUs (AMD EPYC, Intel Xeon).", "LC-ωPBE single point with a search for lower states in our DFT code (231 atoms): 69 s on one H100.", "LC-ωPBE single point with a search for lower states in our DFT code (230 atoms): 70 s on one H200.", "r²SCAN displacements of hydrogen in our DFT code, 3 runs (233 atoms): 381 to 750 s each on 16 vCPUs (AMD EPYC 9755, Intel Xeon 6975P-C)."]}